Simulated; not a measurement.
{"formula": "ThNiSn", "space_group": "F-43m", "property": "surface energy and band edges", "of": {"face": "(1 1 1)", "terminations": ["Sn, with Ni at 0.95 Å beneath it as cut", "Th, with Ni at 0.95 Å beneath it as cut"]}, "method": {"name": "r²SCAN on a slab, with HSE06 for the band edges that are marked so", "program": "dft", "known_error": "In our tests on ten faces, ionisation energies were on average 0.4 eV off in HSE06 and 0.8 in r²SCAN, and up to 1.1 and 1.7 too low (MgO), and seven faces' affinities 0.3 and 0.4 eV off on average, and up to 0.9 and 1.2; the surface energy is untested."}, "notes": ["The slab has no spin, so any moment that Ni would take up at the face is left out.", "The band edges are the crystal's own, and leave out the face's states in the gap, which either side may hold.", "The cut breaks 16.1 Th–Sn (3.28 Å), 5.4 Ni–Sn (2.84 Å) and 5.4 Th–Ni (2.84 Å) bonds per nm², for the two new faces together.", "The slab's two sides differ, so its energy and stress are their means, and any pair of numbers is in the order of the terminations.", "The slab is bare and stoichiometric. A learned potential (PET-OMat) chose its cut and starting positions, from which r²SCAN relaxed it, with its middle held. A reconstruction may have been missed.", "The remaining notes are on the crystal's structure and ground state.", "The ground state's two gaps alone don't show whether spin–orbit coupling has inverted the bands.", "In an intermetallic compound, boride, carbide or silicide of a transition metal, the gap in r²SCAN can be too wide as well as too narrow.", "With spin–orbit coupling a gap in r²SCAN is usually too narrow, unless the bands are inverted, so it needn't be nearer the real one than the gap without."], "caution": "Some of these results are doubtful; see the notes after them.", "structure": {"cell": {"a": 6.561}, "sites": [["Th", "4a", 0, 0, 0], ["Ni", "4c", 0.25, 0.25, 0.25], ["Sn", "4b", 0.5, 0.5, 0.5]], "relaxed_in": "r²SCAN", "starting_structure": "a measured one from the Crystallography Open Database", "slab": {"atoms": 18, "thickness_A": 22.7, "surface_cell": {"a": 4.64, "b": 4.64, "gamma": 120.0}}}, "values": {"mean_surface_energy_J_per_m2": 1.63, "ionisation_energy_eV": [4.64, 2.58], "electron_affinity_eV": [4.19, 2.13], "ionisation_energy_hse06_eV": [4.66, 2.82], "electron_affinity_hse06_eV": [4.09, 2.26], "filled_surface_states_above_valence_top_eV": 0.17, "mean_tensile_surface_stress_averaged_over_directions_N_per_m": 1.3, "outer_atoms_move_out_from_slab_middle_A": [{"Sn": -0.23}, {"Th": -0.04}]}, "ground_state": {"method": "r²SCAN", "program": "dft", "energy_above_hull_meV_per_atom": 0, "magnetic_order": "none"}, "notes_on_the_results": {"notes": ["The values leave out spin–orbit coupling, which takes the crystal's gap from 0.45 to 0.15 eV, and can move both band edges. If it inverts the bands, the real face may have states that cross the gap.", "The remaining notes are on the crystal's structure and ground state.", "Learned potentials relaxed some other structures of this formula and put them higher, and DFT didn't calculate them, so one may still be lower."]}, "run_times": {"this_property": ["The learned potential PET-OMat, first guess at the structure, which DFT may not use (3 atoms): 7 s on 4 vCPUs (Intel Xeon).", "The learned potential PET-OMat, screening and relaxations of candidate slabs, 3 runs (at most 128 atoms): from 22 s (1 face) to 72 s (8 faces) on 16 vCPUs, summing to 2.2 min.", "r²SCAN single point, 11 runs: from 18 s (12 atoms, 16 k-points, cell with vacuum) to 2.1 min (21 atoms, 49 k-points, cell with vacuum) on 4 vCPUs (Intel Xeon), summing to 13 min.", "r²SCAN single point, 4 runs (cell with vacuum): from 33 s (42 atoms, 25 k-points) to 73 s (21 atoms, 108 k-points) on 16 vCPUs, summing to 3.7 min.", "r²SCAN single point, 4 runs: from 10 s (3 atoms, 539 k-points) to 90 s (3 atoms, 3,024 k-points) on 4 vCPUs, summing to 2.2 min.", "r²SCAN single point (30 atoms, 25 k-points, cell with vacuum): 24 s on 16 vCPUs (Intel Xeon).", "r²SCAN relaxation in a fixed cell (15 atoms, 25 k-points, cell with vacuum, 5 steps): 49 s on 4 vCPUs (Intel Xeon Platinum 8259CL).", "r²SCAN relaxation in a fixed cell (30 atoms, 16 k-points, cell with vacuum, 5 steps): 40 s on 16 vCPUs (Intel Xeon).", "r²SCAN relaxation in a fixed cell, 6 runs (cell with vacuum): from 20 s (21 atoms, 20 k-points, 6 steps) to 63 s (30 atoms, 48 k-points, 4 steps) on 16 vCPUs, summing to 3.3 min.", "r²SCAN relaxation in a fixed cell (12 atoms, 25 k-points, cell with vacuum, 5 steps): 45 s on 4 vCPUs (Intel Xeon).", "r²SCAN single point with band energies, 4 runs (cell with vacuum): from 20 s (18 atoms, 49 k-points, bands at 12 k-points) to 96 s (30 atoms, 108 k-points, bands at 22 k-points) on 16 vCPUs, summing to 3.4 min.", "r²SCAN single point with band energies, 2 runs (3 atoms, bands at 1 k-point): 9 s (7×7×7 k-mesh) and 10 s (6×6×6 k-mesh) on 4 vCPUs (Intel Xeon).", "HSE06 single point, 5 runs: from 7 s (3 atoms, 6×6×6 k-mesh) to 1.7 min (30 atoms, 9 k-points, cell with vacuum) on 16 vCPUs (AMD EPYC), summing to 4.2 min.", "HSE06 single point with band energies (3 atoms, 6×6×6 k-mesh, bands at 1 k-point): 12 s on 16 vCPUs (AMD EPYC).", "Together these used 6.0 vCPU-hours.", "These runs were for 4 cuts of its faces together."]}}